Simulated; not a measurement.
{"formula": "Ti3Si", "space_group": "I-4", "property": "electric field gradients and quadrupole couplings", "method": {"name": "r²SCAN", "program": "dft", "known_error": "In our tests on 74 crystals, none a known magnet or with a U, 83 quadrupole couplings lay typically 10% from the measured ones, but small ones can be far off, and in four salts with nearly degenerate d orbitals Fe's Mössbauer splittings were mostly 1.6 to 3 times too large."}, "notes": ["The gradients are for atoms at rest. Vzz is the tensor's principal value of largest size. A coupling is the size of eQVzz/h, for the isotope's tabulated quadrupole moment Q (Stone, IAEA, INDC(NDS)-0833, 2021). A site's number counts its element's sites in the structure's order.", "The gradients are those of the magnetic state, whose order, uneven filling of the orbitals or slight distortion can give a site a gradient or an asymmetry that the structure's symmetry forbids. Where it makes a site's atoms differ, the largest is given. An NQR line leaves out the hyperfine field of that order, which would split it."], "caution": "Some of these results are doubtful; see the notes after them.", "values": {"sites": {"Ti1": {"Vzz_1e21_V_per_m2": -3.04, "asymmetry": 0.18, "Vzz_axis": "at 64° to its shortest bond (to Si)", "isotope": "49Ti", "quadrupole_coupling_size_MHz": 18.1, "highest_NQR_line_MHz": 3.88}, "Ti2": {"Vzz_1e21_V_per_m2": 3.15, "asymmetry": 0.79, "Vzz_axis": "at 85° to its shortest bond (to Si)", "isotope": "49Ti", "quadrupole_coupling_size_MHz": 18.8, "highest_NQR_line_MHz": 3.76}, "Ti3": {"Vzz_1e21_V_per_m2": 2.01, "asymmetry": 0.7, "Vzz_axis": "at 80° to its shortest bond (to Si)", "isotope": "49Ti", "quadrupole_coupling_size_MHz": 12.0, "highest_NQR_line_MHz": 2.44}, "Si": {"Vzz_1e21_V_per_m2": 1.47, "asymmetry": 0.31}}}, "structure": {"cell": {"a": 10.122, "c": 5.082}, "sites": [["Ti", "8g", 0.028, 0.1422, 0.2302], ["Ti", "8g", 0.0822, 0.6093, 0.0256], ["Ti", "8g", 0.1847, 0.7179, 0.4957], ["Si", "8g", 0.038, 0.208, 0.7234]], "relaxed_in": "r²SCAN", "starting_structure": "a calculated one from the Alexandria database"}, "ground_state": {"method": "r²SCAN", "program": "dft", "energy_above_hull_meV_per_atom": 23, "magnetic_order": "antiferromagnetic"}, "notes_on_the_results": {"notes": ["At Si, a coarser mesh of k-points may change the gradient by up to a quarter, or by 0.04 × 10²¹ V/m² where it is small.", "The remaining notes are on the crystal's structure and ground state.", "Another structure of this formula, one from the Materials Project in space group P4_2/n, lies 15 meV per atom below the crystal.", "DFT often gives a metal weak moments that the real one lacks, so this one's may not be real."]}, "run_times": {"this_property": ["r²SCAN single point with electric field gradients, 2 runs (16 atoms, spin-polarised): 3.0 min (375 k-points) and 8.2 min (1,029 k-points) on 16 vCPUs (AMD EPYC)."]}}